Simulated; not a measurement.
{"formula": "Sr8PdN4", "space_group": "R-3m", "property": "band gap", "method": {"name": "HSE06, without phonons or spin–orbit coupling", "program": "dft", "known_error": "In our tests HSE06 closed several narrow gaps, of up to 0.3 eV, and an optical one of 0.75 eV. A zero can also be false where the real crystal has a lower symmetry."}, "notes": ["The calculation keeps the crystal's symmetry, so it could miss a gap that needs orbitals or charges to order, or atoms to pair."], "structure": {"cell": {"a": 7.635, "c": 21.303}, "sites": [["Sr", "6c", 0, 0, 0.2294], ["Sr", "18h", 0.1647, 0.8353, 0.1023], ["Pd", "3a", 0, 0, 0], ["N", "3b", 0, 0, 0.5], ["N", "9d", 0.5, 0, 0.5]], "relaxed_in": "r²SCAN+rVV10", "starting_structure": "a calculated one from the Alexandria database"}, "values": {"band_gap_eV": 0.0}, "ground_state": {"method": "r²SCAN+rVV10", "program": "dft", "energy_above_hull_meV_per_atom": 29, "band_gap_eV": 0.0, "magnetic_order": "none"}, "run_times": {"this_property": ["HSE06 single point with band energies (13 atoms, 50 k-points, bands at 1 k-point): 1.7 min on 16 vCPUs (Intel Xeon).", "HSE06 single point (13 atoms, 50 k-points): 55 s on 16 vCPUs (AMD EPYC).", "Together these used 42 vCPU-minutes."]}}